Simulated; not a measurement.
{"material": "amorphous SiO₂/largely crystalline HfO₂ with an oxide layer of 75% Ge and 25% In", "family": "dipole layers between amorphous silica and largely crystalline hafnia", "design": {"dopant": "In", "codopant": "Ge", "share": 75}, "added_cations_1e14_per_cm2": {"Ge": 5.44, "In": 1.81}, "method": "Learned potentials made this structure. NEP89 quenched the two films, and PET-MAD relaxed them, and then, with every mass set to 25 u, melted the middle of the stack at 5000 K, held it at 3200 K for 4.5 ps, cooled it to 1400 K in 9 ps and then to 100 K, and relaxed it. r²SCAN at 500 eV (PAW, Γ point, dipole correction) then relaxed it for up to 12 steps, towards 0.12 eV/Å. Atoms tagged 0 stayed where the potentials put them, and those tagged 2 moved as one body. The undoped stacks' and crystalline oxides' values were calculated beforehand in the DFT code, with the same PAW files. A threshold shift is the vacuum step of a blank, which is the same stack with a layer of HfO₂, less this stack's.", "check_against_measurements": "This method missed its check: for six elements, differences between mean shifts were 0.32 V off, where 0.25 was allowed and predicting no change gives 0.44. That supports a large change's direction, and not its size. The other quantities are unchecked. No measured shift was compared for Ge. No measured shift was compared for In.", "limits": "There is no silicon channel, gate metal or fixed charge, and the layer was put at the interface by hand. The potentials have no explicit long-range electrostatics. PET-MAD's energies favour large dipoles more than r²SCAN's do, so it probably exaggerates differences between layers. The slab's free faces can set its gap. The melt's height is fixed by an assumed volume for each oxide, which the added thickness mostly repeats.", "note": "This is one small glass. Its step scatters from glass to glass by 0.6 to 1.2 V, depending on the layer, so only the mean of many is a prediction. A state's shares are as the DFT code divides it among the atoms, and another division would give other shares.", "zero_of_the_shifts": "The blank only adds HfO₂ to HfO₂, which should shift nothing, yet its vacuum step lies 0.26 ± 0.05 V from that of the stack with no layer, for an unknown cause. So the zero of these shifts is unsure by about that much, and those from the blank were mostly more negative than the measured ones. This layer's mean shift is negative from the blank and positive from the stack with no layer, so the calculation doesn't show which way it moves a threshold.", "threshold_shift_of_all_cells_V": {"mean": -0.107, "standard_error": 0.071, "cells": 124, "mean_from_the_stack_with_no_layer": 0.168}, "r2SCAN": {"vacuum_step_hafnia_less_silica_eV": -0.878, "slab_gap_eV": 2.748, "highest_filled_state_shares": {"O": 0.96, "Si": 0.0, "Hf": 0.04, "In": 0.0, "Ge": 0.0}, "lowest_empty_state_shares": {"O": 0.52, "Si": 0.01, "Hf": 0.06, "In": 0.36, "Ge": 0.05}, "threshold_shift_V": -0.006, "largest_force_left_eV_per_angstrom": 0.112, "dopants": {"Ge": {"effective_coordination_number": 4.07, "oxygen_bond_angstrom": 1.771, "share_of_its_oxygens_on_Si": 0.22, "share_of_its_oxygens_on_Hf": 0.65}, "In": {"effective_coordination_number": 3.78, "oxygen_bond_angstrom": 2.076, "share_of_its_oxygens_on_Si": 0.17, "share_of_its_oxygens_on_Hf": 0.67}}, "Si_O_Si_bridges": 44, "oxygens_on_one_Si": 8, "O_O_bonds": 0}, "structure_from_the_learned_potentials": {"cell_angstrom": [10.5, 10.5, 29.0], "elements": "O Si O O O O Si O O O Si O O Si O O Si Si Si O O Si O O O Si Si O Si O O O Si O O Si Si O O Si O Si O Si O O O O Si Si O O Si O O Si O O Si O O O O O O O Si O O O Si O O O Hf O O O O O Hf O O Hf O O Hf O O O Hf O O O Hf O O O Hf O Hf O O O O O O O O O O O Hf O O Hf Hf Hf O O Hf O O Hf Hf Hf Hf Hf Hf Hf O O O Hf Hf Hf O O O O O O Hf O O O O O In O O O O Ge O O Ge Ge O O O O O In Ge Ge Ge", "tags": "01001000101100110111010010110011010010011000100000010010000101110110111111221222111211221221211221211122211212222211212222212122211111112111121211111111111111111111111", "positions_angstrom": [[7.891, 5.193, 6.318], [9.314, 1.436, 10.533], [6.822, 0.282, 8.048], [1.609, 0.13, 7.998], [1.838, 2.06, 10.163], [0.536, 1.276, 5.877], [8.693, 3.921, 6.982], [8.406, 7.182, 8.019], [3.286, 9.483, 11.668], [0.491, 7.145, 7.912], [8.492, 4.97, 10.011], [7.896, 1.846, 9.846], [2.058, 3.404, 5.368], [9.74, 7.282, 8.958], [9.641, 6.155, 10.066], [6.888, 8.673, 9.903], [4.563, 2.6, 8.257], [2.255, 8.229, 11.498], [1.435, 6.658, 13.911], [6.919, 5.314, 9.769], [5.439, 8.671, 7.751], [9.721, 9.061, 11.209], [3.94, 5.146, 5.229], [1.858, 6.798, 5.639], [2.301, 4.856, 9.518], [4.308, 0.776, 5.928], [5.804, 5.496, 10.924], [0.736, 8.834, 11.718], [6.03, 9.64, 8.902], [7.02, 7.79, 5.845], [5.896, 9.419, 12.177], [4.635, 1.317, 12.137], [7.302, 1.797, 8.314], [9.78, 8.729, 9.637], [4.41, 7.724, 5.484], [0.564, 7.515, 6.315], [6.864, 8.311, 11.482], [9.622, 7.086, 5.687], [4.414, 2.258, 5.179], [2.67, 3.461, 10.293], [9.162, 0.052, 11.381], [1.221, 1.483, 8.801], [6.127, 2.892, 8.354], [3.434, 6.524, 5.965], [5.542, 4.224, 11.907], [3.928, 3.719, 7.302], [5.436, 10.142, 5.571], [4.317, 1.161, 7.52], [8.194, 6.815, 6.439], [3.628, 3.622, 5.713], [8.135, 2.38, 7.03], [2.467, 7.211, 12.762], [0.884, 2.815, 6.297], [3.536, 6.479, 7.575], [10.185, 1.208, 9.187], [1.424, 10.497, 6.376], [8.848, 4.271, 8.543], [2.868, 0.084, 5.64], [5.616, 8.594, 6.134], [9.973, 2.449, 11.564], [0.703, 9.109, 6.058], [6.405, 6.768, 11.868], [2.856, 3.668, 11.878], [4.977, 10.382, 9.896], [10.112, 3.799, 6.209], [4.089, 2.905, 9.742], [3.177, 6.232, 9.21], [1.507, 2.741, 7.814], [4.531, 6.028, 10.09], [0.067, 3.992, 16.476], [4.672, 10.329, 11.503], [2.45, 7.482, 10.038], [3.509, 6.976, 17.114], [6.982, 3.465, 16.714], [10.117, 0.585, 22.291], [8.369, 9.968, 22.004], [7.579, 3.293, 19.466], [6.617, 9.646, 23.816], [8.368, 7.245, 21.812], [8.365, 1.995, 21.805], [3.132, 4.933, 18.521], [2.879, 3.832, 16.639], [1.232, 5.796, 18.154], [4.866, 8.499, 23.393], [10.186, 6.054, 20.199], [10.478, 3.402, 19.215], [1.366, 8.501, 23.397], [1.366, 4.722, 22.007], [4.143, 3.09, 14.243], [4.866, 9.969, 22.002], [8.366, 3.246, 23.391], [8.553, 1.094, 18.095], [8.367, 4.72, 22.005], [4.969, 9.877, 18.37], [8.566, 7.167, 19.707], [3.118, 1.954, 23.761], [3.121, 7.205, 23.769], [6.925, 6.039, 20.015], [6.616, 5.834, 22.296], [3.002, 9.814, 16.084], [7.677, 1.599, 16.274], [0.961, 0.937, 17.926], [4.864, 4.721, 22.006], [6.613, 7.206, 23.764], [6.616, 1.954, 23.759], [8.429, 8.494, 18.184], [6.596, 6.671, 17.236], [4.863, 7.246, 21.809], [9.914, 0.883, 20.14], [4.864, 1.995, 21.805], [10.113, 1.952, 23.764], [1.366, 9.97, 22.004], [3.116, 0.585, 22.29], [1.363, 7.248, 21.815], [1.404, 8.544, 18.079], [10.014, 9.926, 18.377], [8.368, 8.498, 23.395], [6.961, 4.79, 18.368], [3.115, 9.647, 23.817], [1.363, 1.997, 21.807], [4.865, 3.246, 23.391], [10.118, 9.645, 23.82], [10.114, 7.203, 23.773], [1.254, 7.252, 19.726], [10.116, 5.836, 22.299], [1.36, 1.979, 19.648], [1.365, 3.248, 23.393], [6.618, 0.583, 22.289], [3.115, 5.836, 22.298], [4.796, 1.012, 19.406], [8.862, 5.648, 18.087], [2.811, 3.289, 19.456], [6.746, 0.807, 20.149], [8.61, 6.069, 13.211], [7.602, 8.258, 16.295], [4.957, 10.39, 16.475], [6.616, 4.394, 23.819], [4.996, 4.618, 17.987], [9.954, 9.703, 16.376], [10.195, 8.607, 19.946], [8.054, 7.34, 14.666], [10.116, 4.393, 23.821], [4.938, 3.38, 16.058], [3.114, 4.394, 23.821], [5.808, 1.538, 15.441], [5.06, 5.323, 15.316], [7.051, 10.166, 16.362], [5.478, 8.372, 15.736], [0.496, 0.878, 15.845], [1.152, 2.424, 14.61], [8.475, 8.195, 11.93], [1.463, 7.612, 15.241], [1.85, 5.151, 14.355], [1.554, 3.907, 15.511], [8.504, 4.661, 11.6], [10.479, 6.59, 13.251], [5.089, 6.726, 16.276], [8.27, 1.743, 19.82], [2.973, 6.185, 20.083], [8.763, 4.493, 14.282], [4.631, 1.784, 17.595], [9.114, 1.542, 14.94], [2.976, 0.672, 20.143], [9.66, 2.925, 13.458], [10.341, 4.691, 18.082], [4.36, 3.041, 12.555], [2.332, 8.279, 16.599]]}, "structure_after_r2SCAN": {"cell_angstrom": [10.5, 10.5, 29.0], "elements": "O Si O O O O Si O O O Si O O Si O O Si Si Si O O Si O O O Si Si O Si O O O Si O O Si Si O O Si O Si O Si O O O O Si Si O O Si O O Si O O Si O O O O O O O Si O O O Si O O O Hf O O O O O Hf O O Hf O O Hf O O O Hf O O O Hf O O O Hf O Hf O O O O O O O O O O O Hf O O Hf Hf Hf O O Hf O O Hf Hf Hf Hf Hf Hf Hf O O O Hf Hf Hf O O O O O O Hf O O O O O In O O O O Ge O O Ge Ge O O O O O In Ge Ge Ge", "tags": "01001000101100110111010010110011010010011000100000010010000101110110111111221222111211221221211221211122211212222211212222212122211111112111121211111111111111111111111", "positions_angstrom": [[7.891, 5.193, 6.318], [9.329, 1.469, 10.489], [6.822, 0.282, 8.048], [1.609, 0.13, 7.998], [1.843, 2.053, 10.157], [0.536, 1.276, 5.877], [8.693, 3.921, 6.982], [8.406, 7.182, 8.019], [3.311, 9.486, 11.66], [0.491, 7.145, 7.912], [8.454, 4.982, 9.975], [7.889, 1.847, 9.842], [2.058, 3.404, 5.368], [9.74, 7.282, 8.958], [9.613, 6.16, 10.072], [6.907, 8.689, 9.893], [4.563, 2.6, 8.257], [2.276, 8.245, 11.451], [1.485, 6.571, 13.762], [6.892, 5.357, 9.717], [5.439, 8.671, 7.751], [9.751, 9.095, 11.193], [3.94, 5.146, 5.229], [1.858, 6.798, 5.639], [2.285, 4.878, 9.494], [4.308, 0.776, 5.928], [5.796, 5.533, 10.893], [0.769, 8.869, 11.702], [6.03, 9.64, 8.902], [7.02, 7.79, 5.845], [5.927, 9.448, 12.159], [4.652, 1.333, 12.068], [7.302, 1.797, 8.314], [9.796, 8.734, 9.627], [4.41, 7.724, 5.484], [0.564, 7.515, 6.315], [6.896, 8.333, 11.473], [9.622, 7.086, 5.687], [4.414, 2.258, 5.179], [2.647, 3.476, 10.259], [9.228, 0.1, 11.367], [1.221, 1.483, 8.801], [6.127, 2.892, 8.354], [3.434, 6.524, 5.965], [5.533, 4.247, 11.858], [3.928, 3.719, 7.302], [5.436, 10.142, 5.571], [4.317, 1.161, 7.52], [8.194, 6.815, 6.439], [3.628, 3.622, 5.713], [8.135, 2.38, 7.03], [2.524, 7.168, 12.647], [0.884, 2.815, 6.297], [3.536, 6.479, 7.575], [10.173, 1.22, 9.133], [1.424, 10.497, 6.376], [8.848, 4.271, 8.543], [2.868, 0.084, 5.64], [5.616, 8.594, 6.134], [10.016, 2.531, 11.441], [0.703, 9.109, 6.058], [6.421, 6.792, 11.83], [2.843, 3.694, 11.835], [4.967, 10.374, 9.875], [10.112, 3.799, 6.209], [4.076, 2.919, 9.732], [3.165, 6.254, 9.196], [1.507, 2.741, 7.814], [4.509, 6.071, 10.089], [0.247, 3.797, 16.3], [4.689, 10.334, 11.482], [2.441, 7.532, 9.975], [3.644, 6.865, 16.872], [7.138, 3.371, 16.487], [10.263, 0.433, 22.036], [8.515, 9.817, 21.749], [7.734, 3.181, 19.228], [6.763, 9.495, 23.561], [8.514, 7.093, 21.557], [8.51, 1.844, 21.549], [3.286, 4.815, 18.312], [3.034, 3.723, 16.462], [1.385, 5.671, 17.917], [5.012, 8.347, 23.138], [10.331, 5.922, 19.941], [10.619, 3.279, 19.011], [1.512, 8.349, 23.142], [1.511, 4.57, 21.751], [4.094, 3.053, 14.148], [5.012, 9.818, 21.746], [8.512, 3.094, 23.135], [8.699, 1.011, 17.841], [8.513, 4.568, 21.749], [5.05, 9.736, 18.107], [8.705, 7.051, 19.483], [3.263, 1.802, 23.505], [3.267, 7.053, 23.514], [7.078, 5.9, 19.785], [6.762, 5.682, 22.04], [3.123, 9.689, 15.816], [7.795, 1.515, 16.04], [1.099, 0.811, 17.679], [5.01, 4.57, 21.75], [6.759, 7.054, 23.509], [6.761, 1.802, 23.503], [8.517, 8.439, 18.026], [6.72, 6.608, 17.059], [5.008, 7.094, 21.554], [10.057, 0.741, 19.885], [5.01, 1.844, 21.549], [10.259, 1.801, 23.508], [1.512, 9.819, 21.748], [3.262, 0.433, 22.034], [1.509, 7.096, 21.559], [1.549, 8.446, 17.856], [10.152, 9.798, 18.165], [8.514, 8.346, 23.14], [7.118, 4.684, 18.135], [3.261, 9.495, 23.562], [1.509, 1.846, 21.552], [5.011, 3.094, 23.135], [10.264, 9.493, 23.565], [10.26, 7.051, 23.517], [1.405, 7.131, 19.486], [10.262, 5.684, 22.043], [1.51, 1.853, 19.406], [1.51, 3.097, 23.137], [6.764, 0.431, 22.034], [3.261, 5.685, 22.042], [4.941, 0.843, 19.18], [9.015, 5.546, 17.824], [2.955, 3.166, 19.231], [6.902, 0.658, 19.887], [8.684, 5.995, 13.119], [7.726, 8.224, 16.143], [5.061, 10.317, 16.227], [6.761, 4.243, 23.563], [5.151, 4.517, 17.767], [10.012, 9.576, 16.163], [10.343, 8.468, 19.719], [8.14, 7.279, 14.528], [10.261, 4.242, 23.565], [5.089, 3.298, 15.874], [3.26, 4.243, 23.565], [5.917, 1.486, 15.179], [5.253, 5.234, 15.11], [7.132, 10.111, 16.159], [5.609, 8.296, 15.52], [0.584, 0.748, 15.624], [1.284, 2.308, 14.408], [8.501, 8.244, 11.909], [1.494, 7.504, 15.098], [1.898, 5.062, 14.186], [1.73, 3.776, 15.318], [8.439, 4.618, 11.541], [10.548, 6.523, 13.062], [5.243, 6.65, 16.06], [8.413, 1.623, 19.568], [3.121, 6.066, 19.849], [8.922, 4.456, 14.213], [4.824, 1.679, 17.4], [9.222, 1.422, 14.702], [3.108, 0.534, 19.892], [9.851, 2.91, 13.377], [10.488, 4.569, 17.873], [4.354, 3.051, 12.468], [2.47, 8.166, 16.381]]}, "run_times": ["melt and quench of 2 cells with the learned potential PET-MAD, 64 runs (167 atoms): 2,345 to 8,513 s each on 4 vCPUs (AMD EPYC, Intel Xeon).", "r²SCAN relaxation, 126 runs (167 atoms): 116 to 744 s each on 16 vCPUs (AMD EPYC, Intel Xeon).", "HSE06 single point, 4 runs (167 atoms): 436 to 985 s each on 16 vCPUs (AMD EPYC, Intel Xeon).", "r²SCAN relaxation (167 atoms): 988 s on 16 vCPUs (Intel Xeon)."]}